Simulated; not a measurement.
{"film": "amorphous In–Ga–Zn oxide (In:Ga:Zn = 3:2:1)", "defect": "an oxygen vacancy", "method": "Plane-wave PAW DFT in VASP 6.6.1, with the potentials In_d, Ga_d_GW, Zn, O and H, at 450 eV, in a periodic amorphous cell of about 72 metal atoms, made self-consistent at the one k-point (¼, ¼, ¼). Each run begins with a rough one in PBEsol, which in a charged cell gives a BRMIX warning, as it starts from neutral atoms. Every run is a single point at a structure that r²SCAN relaxed in our DFT code, in a cell that a learned potential had quenched. A defect's structure is a minimum from a search about one site. It needn't be the lowest there, nor its charge the stable one. The cell has one defect for about 100 O, and a uniform background cancels any charge. Its O are matched to the perfect film's by the least movement, which also names any vacant site, and a distance from the defect is from the nearest of that site and its H. r²SCAN and LAK are meta-GGAs, and HSE06 is a screened hybrid. A hyperfine coupling, as ESR or ENDOR sees it, is between the cell's one unpaired electron and a nucleus, with the atoms at rest, scalar relativity and no spin–orbit coupling. It has an isotropic (Fermi contact) part and a dipolar one, and its principal values include both. The core's polarisation is included for O, and left out for the metals. The nuclear g-factors are 5.586 for ¹H, −0.758 for ¹⁷O, 1.231 for ¹¹⁵In, 1.344 for ⁶⁹Ga and 0.350 for ⁶⁷Zn, from PySCF's table. An atom's spin is that within its own sphere, so the atoms' spins add up to less than one, and H's small sphere holds only about 37% of a neutral H atom's. The spread is the share of the atoms over which the spin lies, by the participation ratio of their spins' sizes. The pattern's standard deviation is that in field of all the ESR lines together, resolved splittings included, from the couplings of all the cell's In, Ga and H, taken as those isotopes, over all directions, at a g of 2 and in a much greater field. It isn't one line's width, and where one nucleus gives most of it, ESR may see separate lines. In, Ga and Zn count as bonded to O within 2.65, 2.35 and 2.5 Å, and to H within 2.45, 2.2 and 2.25, and H to O within 1.3.", "film's_making": "The film is modelled by 8 cubic, periodic and stoichiometric cells of 174 atoms, with no surface and no hydrogen of their own. A learned potential cooled each from a melt, at 10 K/ps from 1,900 to 700 K, at no pressure. r²SCAN relaxed the cells to zero pressure, though a cube keeps a shear stress of about 1 GPa, and aged them: it put a vacancy (neutral, and +2) or a proton at each O, or a hydride beside each metal atom, relaxed, undid that and relaxed again, and kept any form that was over 0.04 eV lower with no O–O or metal–metal bond. A wider search can still find lower ones. A sputtered or ALD film isn't made so, and its structure may differ.", "known_errors": "Such a form is almost never the stable one, and many sites have none. Of about 2,100, 99% lay over the mean of the two neighbouring charges in HSE06, and a neutral H atom by 1.7 to 3.2 eV. In eight small radicals in r²SCAN, each element's largest principal values were on average within 3% of those of PySCF with all electrons. In another, whose spin lies in a p orbital of O, r²SCAN's isotropic part there was 50% too large, and HSE06's 4%. At a Zn with spin in its d shell, the core's term that is left out can exceed the isotropic coupling. In six defects' cells in r²SCAN, four k-points moved the largest isotropic coupling by at most 3%, though in three the gap closed, so a larger cell, which wasn't tried, might not hold the electron so. LAK's and HSE06's values are at r²SCAN's structure, and would differ at their own. No second code has repeated a film.", "lab_check": "Against the largest principal values at ten nuclei, of interstitial Zn in ZnSe, H in CaF₂, muonium in MgO and the radicals ZnH, GaO and InO, HSE06's median miss was 5%, with eight within 30%, which passes our bars of 15% and three quarters. r²SCAN's was 5%, and LAK's 6%. But the only Ga and In among them, in GaO and InO, were 46 and 68% too small in HSE06, 30 and 44% in r²SCAN, and 10 and 12% in LAK. We found no measured coupling of a vacancy, or in a film.", "series": "Hyperfine couplings: oxygen vacancies in amorphous In–Ga–Zn oxide (In:Ga:Zn = 3:2:1)", "cell": {"name": "cell 1, site 154, from a later search", "atoms_with_no_defect": "In36 Ga24 Zn12 O102", "side_Å": 13.07, "film's_density_g/cm³": 6.15}, "charge": "+1", "metals_about_the_vacant_site_in_the_perfect_film": "In3Ga", "about_this_form": ["In r²SCAN this form's highest filled level lies over the conduction edge or within 0.6 eV of it, so in a larger cell the band may take its electrons."], "electrons": "one more than O²⁻, OH⁻, H⁻ and H₂ need", "spin's_spread": {"r²SCAN": 0.068, "LAK": 0.062, "HSE06": 0.054}, "atom_with_the_most_spin_in_its_sphere": {"r²SCAN": "In 8", "LAK": "In 8", "HSE06": "In 8"}, "nuclei,_which_are_any_H_and_the_atoms_with_the_most_spin_or_contact_density": [{"nucleus": "¹¹⁵In of atom 8", "neighbours": "O at 2.01, 2.13, 2.19 and 2.22 Å; nearest metal Ga at 2.86 Å", "from_the_defect_Å": 1.91, "in_the_perfect_film": "O at 2.00, 2.09, 2.15, 2.17 and 2.20 Å; nearest metal Ga at 2.82 Å", "moved_from_there_Å": 0.16, "spin_in_s,_p_and_d": {"r²SCAN": "0.073 0.052 0.008", "LAK": "0.078 0.059 0.006", "HSE06": "0.087 0.054 0.010"}, "isotropic_coupling_MHz": {"r²SCAN": 2270, "LAK": 2321, "HSE06": 2456}, "principal_values_MHz": {"r²SCAN": [2208, 2213, 2390], "LAK": [2250, 2256, 2456], "HSE06": [2388, 2393, 2587]}}, {"nucleus": "¹⁷O of atom 76", "neighbours_(and_how_many_O_each_metal_has)": "Zn at 2.03 Å (5 O), In at 2.13 Å (5 O), In at 2.17 Å (5 O), In at 2.19 Å (4 O)", "from_the_defect_Å": 2.76, "in_the_perfect_film": "Zn at 2.01 Å (5 O), In at 2.13 Å (5 O), In at 2.16 Å (6 O), In at 2.20 Å (5 O)", "moved_from_there_Å": 0.06, "spin_in_s,_p_and_d": {"r²SCAN": "0.012 0.065 0.000", "LAK": "0.012 0.070 0.000", "HSE06": "0.013 0.068 0.000"}, "isotropic_coupling_MHz": {"r²SCAN": -107, "LAK": -108, "HSE06": -119}, "principal_values_MHz": {"r²SCAN": [-93, -94, -133], "LAK": [-95, -96, -133], "HSE06": [-104, -105, -147]}}, {"nucleus": "¹⁷O of atom 78", "neighbours_(and_how_many_O_each_metal_has)": "Ga at 1.86 Å (4 O), In at 2.13 Å (4 O), In at 2.44 Å (6 O), In at 2.44 Å (6 O)", "from_the_defect_Å": 2.93, "in_the_perfect_film": "Ga at 1.85 Å (4 O), In at 2.15 Å (5 O), In at 2.34 Å (6 O), In at 2.46 Å (6 O)", "moved_from_there_Å": 0.12, "spin_in_s,_p_and_d": {"r²SCAN": "0.006 0.057 0.000", "LAK": "0.006 0.062 0.000", "HSE06": "0.006 0.058 0.000"}, "isotropic_coupling_MHz": {"r²SCAN": -49.9, "LAK": -53.1, "HSE06": -51.1}, "principal_values_MHz": {"r²SCAN": [-38.7, -39.0, -72.1], "LAK": [-41.8, -42.1, -75.3], "HSE06": [-39.4, -39.6, -74.4]}}, {"nucleus": "¹¹⁵In of atom 30", "neighbours": "O at 2.09, 2.09, 2.13, 2.13 and 2.38 Å; nearest metal Ga at 3.03 Å", "from_the_defect_Å": 2.26, "in_the_perfect_film": "O at 2.11, 2.12, 2.14, 2.16, 2.20 and 2.39 Å; nearest metal Ga at 3.04 Å", "moved_from_there_Å": 0.06, "spin_in_s,_p_and_d": {"r²SCAN": "0.019 0.010 0.006", "LAK": "0.017 0.009 0.006", "HSE06": "0.022 0.011 0.006"}, "isotropic_coupling_MHz": {"r²SCAN": 565, "LAK": 489, "HSE06": 620}, "principal_values_MHz": {"r²SCAN": [549, 550, 597], "LAK": [470, 471, 525], "HSE06": [602, 602, 656]}}, {"nucleus": "¹¹⁵In of atom 31", "neighbours": "O at 2.04, 2.05, 2.05 and 2.12 Å; nearest metal Ga at 3.28 Å", "from_the_defect_Å": 2.5, "in_the_perfect_film": "O at 2.05, 2.06, 2.08, 2.17 and 2.40 Å; nearest metal Ga at 3.06 Å", "moved_from_there_Å": 0.15, "spin_in_s,_p_and_d": {"r²SCAN": "0.008 0.002 0.003", "LAK": "0.007 0.000 0.003", "HSE06": "0.009 0.003 0.003"}, "isotropic_coupling_MHz": {"r²SCAN": 264, "LAK": 198, "HSE06": 257}, "principal_values_MHz": {"r²SCAN": [258, 260, 276], "LAK": [191, 193, 210], "HSE06": [249, 251, 270]}}, {"nucleus": "¹¹⁵In of atom 22", "neighbours": "O at 2.05, 2.13, 2.17, 2.26 and 2.29 Å; nearest metal Zn at 3.09 Å", "from_the_defect_Å": 4.66, "in_the_perfect_film": "O at 2.05, 2.13, 2.13, 2.26 and 2.29 Å; nearest metal Zn at 3.07 Å", "moved_from_there_Å": 0.03, "spin_in_s,_p_and_d": {"r²SCAN": "0.009 0.003 0.000", "LAK": "0.008 0.003 0.000", "HSE06": "0.009 0.003 0.001"}, "isotropic_coupling_MHz": {"r²SCAN": 279, "LAK": 235, "HSE06": 261}, "principal_values_MHz": {"r²SCAN": [275, 275, 285], "LAK": [231, 232, 242], "HSE06": [257, 258, 269]}}], "ESR_pattern's_standard_deviation_mT": {"whole": {"r²SCAN": 244.4, "LAK": 246.2, "HSE06": 263.4}, "without_the_nucleus_that_adds_most": {"r²SCAN": 73.6, "LAK": 61.5, "HSE06": 76.0}}, "run_times": ["r²SCAN single point with spin, and hyperfine couplings, in VASP (173 atoms): 2,272 s on 16 vCPUs (AMD EPYC).", "LAK single point with spin, and hyperfine couplings, in VASP (173 atoms): 3,118 s on 16 vCPUs (AMD EPYC).", "HSE06 single point with spin, and hyperfine couplings, in VASP (173 atoms): 3,872 s on 32 vCPUs (Intel Xeon)."]}